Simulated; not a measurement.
{"material": "amorphous SiO₂/largely crystalline HfO₂ with an oxide layer of V, at 10.9×10¹⁴ cations/cm²", "family": "thinner and thicker dipole layers between amorphous silica and largely crystalline hafnia", "design": {"dopant": "V", "codopant": null, "share": 50, "cations": 12}, "added_cations_1e14_per_cm2": {"V": 10.88}, "method": "Learned potentials made this structure. NEP89 quenched the two films, and PET-MAD relaxed them, and then, with every mass set to 25 u, melted the middle of the stack at 5000 K, held it at 3200 K for 4.5 ps, cooled it to 1400 K in 9 ps and then to 100 K, and relaxed it. r²SCAN at 500 eV (PAW, Γ point, dipole correction) then relaxed it for up to 12 steps, towards 0.12 eV/Å. Atoms tagged 0 stayed where the potentials put them, and those tagged 2 moved as one body. The undoped stacks' and crystalline oxides' values were calculated beforehand in the DFT code, with the same PAW files. A threshold shift is the vacuum step of a blank, which is the same stack with a layer of HfO₂, less this stack's. Each film's order is measured by the strongest Bragg peak of its outermost 12 cations, which is 1 in a perfect crystal. With only that many atoms, even a glass has a sizeable peak by chance. They are mostly atoms that are held during the melt, so either film can be less ordered nearer the layer. A cell counts only if a chain of bonds to oxygen joins the silica to the hafnia. By our own rule, a bond is within 1.25 times the sum of two covalent radii, or 3.1 Å for Ag, Cd, Hg, Tl, Pb, Bi and Po. This test wasn't applied to the blank's cells, or to those of the check against measurements. The blank's layer has as many cations as this one. What HSE06 adds to the blank is taken from a blank with eight.", "check_against_measurements": "At this dose the method failed its check. With La, Al and Y, mean shifts from the blank were 0.37 V off, where predicting no shift gives 0.29, though the three came out in the measured order. From the stack with no layer, which wasn't the check's zero, they were 0.20 V off. The measured values were interpolated or scaled from other doses, and the other elements and quantities are unchecked at this one. No measured shift was compared for V.", "limits": "There is no silicon channel, gate metal or fixed charge, and the layer was put at the interface by hand. The potentials have no explicit long-range electrostatics. PET-MAD's energies favour large dipoles more than r²SCAN's do, so it probably exaggerates differences between layers. The slab's free faces can set its gap. The melt's height is fixed by an assumed volume for each oxide, which the added thickness mostly repeats.", "zero_of_the_shifts": "The blank only adds HfO₂ to HfO₂, which should shift nothing, yet its vacuum step lies 0.41 ± 0.05 V from that of the stack with no layer, for an unknown cause. So the zero of these shifts is unsure by about that much, and those from the blank were mostly more negative than the measured ones.", "threshold_shift_of_all_cells_V": {"mean": -0.652, "standard_error": 0.079, "cells": 111, "mean_from_the_stack_with_no_layer": -0.259}, "r2SCAN": {"vacuum_step_hafnia_less_silica_eV": -2.439, "slab_gap_eV": 1.917, "highest_filled_state_shares": {"O": 0.97, "Si": 0.03, "Hf": 0.0, "V": 0.0}, "lowest_empty_state_shares": {"O": 0.22, "Si": 0.0, "Hf": 0.0, "V": 0.77}, "threshold_shift_V": 0.508, "largest_force_left_eV_per_angstrom": 0.111, "dopants": {"V": {"effective_coordination_number": 4.04, "oxygen_bond_angstrom": 1.739, "share_of_its_oxygens_on_Si": 0.0, "share_of_its_oxygens_on_Hf": 0.51}}, "strongest_Bragg_peak_of_the_outermost": {"Hf": 1.0, "Si": 0.46}, "fewest_bonds_to_cut_to_part_the_films": 2, "Si_O_Si_bridges": 47, "oxygens_on_one_Si": 2, "O_O_bonds": 0}, "structure_from_the_learned_potentials": {"cell_angstrom": [10.5, 10.5, 32.0], "elements": "O O O Si O Si O Si O O O Si Si O Si O Si O O Si O O O Si Si O O O Si Si O Si O Si O Si O Si O Si O O Si O Si O O O O Si O O O O O O O O O O Si O Si O Si O O O O O Si O O O O O Hf O Hf Hf Hf Hf O O O O Hf O O Hf O O Hf O O Hf O O Hf O O O Hf O O O O Hf O Hf Hf O O O Hf O Hf O Hf O Hf O O Hf O O O O O O O O O O Hf Hf O Hf O Hf O O Hf O O O V V V O O V O O O V V V O O O O O V O O O O O O O O V O O O O O O V O V O O V O", "tags": "000101100101110000010110110111000110101010011011010010101100001101010001111121112211212122222212221121112121221222111212111222212112112122122112111111111111111111111111111111111111111111", "positions_angstrom": [[5.747, 2.725, 7.741], [1.735, 3.892, 5.772], [0.318, 4.396, 7.919], [6.262, 3.083, 9.19], [6.294, 5.914, 7.601], [4.855, 3.981, 11.546], [1.303, 3.896, 10.44], [0.259, 4.372, 6.292], [9.318, 0.576, 5.511], [8.269, 5.582, 12.338], [5.131, 6.697, 5.505], [9.648, 8.841, 11.209], [0.605, 4.976, 9.419], [10.486, 2.078, 12.452], [8.843, 1.992, 6.171], [10.344, 5.91, 5.888], [7.461, 5.685, 8.703], [9.013, 8.357, 6.151], [1.593, 8.544, 7.875], [6.607, 9.022, 11.122], [6.5, 4.325, 5.55], [5.619, 8.857, 9.858], [9.848, 10.106, 12.181], [5.953, 2.95, 6.152], [1.556, 7.974, 9.375], [6.534, 7.75, 12.151], [3.918, 0.04, 8.738], [9.767, 5.454, 10.236], [9.769, 5.922, 11.804], [4.215, 8.946, 9.097], [9.634, 3.344, 5.681], [9.035, 6.769, 6.353], [1.346, 0.962, 8.543], [1.766, 4.188, 12.026], [5.436, 2.559, 12.172], [6.416, 5.857, 5.972], [0.306, 8.699, 10.086], [2.049, 9.017, 6.392], [6.6, 1.725, 9.978], [10.226, 0.905, 8.574], [7.104, 6.409, 10.084], [4.352, 7.884, 7.844], [3.193, 3.701, 6.5], [1.484, 6.353, 9.324], [6.914, 6.231, 11.692], [0.735, 9.336, 5.535], [2.98, 8.419, 10.027], [5.742, 5.22, 12.053], [9.304, 1.963, 7.74], [6.498, 1.45, 11.583], [8.743, 6.346, 7.925], [9.842, 10.011, 7.847], [6.349, 9.875, 15.589], [4.4, 3.028, 5.587], [8.152, 9.058, 10.58], [3.531, 5.275, 6.981], [5.06, 3.852, 9.943], [0.595, 0.812, 15.081], [7.236, 1.981, 5.836], [2.794, 10.474, 6.5], [9.833, 9.723, 6.247], [7.792, 6.409, 5.397], [9.498, 1.119, 11.686], [8.009, 1.61, 12.122], [3.943, 6.858, 6.608], [9.723, 1.105, 10.083], [7.516, 4.09, 9.02], [9.822, 7.508, 12.077], [2.828, 7.73, 5.794], [3.059, 2.506, 7.623], [2.815, 0.906, 7.852], [6.115, 10.396, 11.851], [5.733, 0.108, 22.976], [0.433, 7.71, 20.779], [0.41, 7.846, 18.123], [4.996, 5.696, 19.751], [0.39, 5.567, 26.172], [4.484, 9.588, 21.039], [9.021, 3.852, 21.144], [0.528, 1.187, 22.444], [2.141, 8.232, 25.068], [7.388, 5.568, 26.172], [2.225, 2.567, 22.8], [4.558, 1.876, 20.746], [7.39, 6.82, 24.589], [5.674, 5.4, 22.657], [9.139, 8.231, 25.071], [5.654, 2.697, 22.921], [7.387, 4.096, 24.785], [5.636, 2.98, 25.074], [0.388, 9.346, 24.785], [9.137, 4.42, 26.6], [7.39, 0.315, 26.178], [7.387, 1.569, 24.597], [7.406, 5.105, 20.864], [0.389, 0.314, 26.179], [5.643, 9.668, 26.6], [2.139, 4.418, 26.602], [1.831, 3.965, 21.04], [3.764, 4.322, 21.5], [7.392, 9.349, 24.781], [5.667, 7.985, 22.961], [7.37, 6.491, 22.416], [7.286, 10.37, 21.096], [5.634, 1.612, 26.551], [5.316, 7.41, 15.468], [2.137, 6.86, 26.54], [0.279, 6.553, 22.474], [5.639, 6.863, 26.542], [3.888, 5.568, 26.17], [0.303, 2.641, 14.311], [3.885, 4.094, 24.782], [9.137, 9.666, 26.603], [9.14, 1.61, 26.551], [2.201, 9.014, 21.134], [9.174, 7.981, 22.864], [5.724, 3.916, 21.07], [2.136, 1.608, 26.553], [9.107, 9.274, 21.237], [5.636, 4.422, 26.596], [3.998, 1.231, 22.559], [3.595, 7.283, 21.111], [9.101, 5.397, 22.679], [2.137, 2.977, 25.077], [0.388, 6.819, 24.587], [3.889, 6.82, 24.587], [2.141, 9.666, 26.598], [9.225, 3.477, 18.964], [9.141, 6.861, 26.544], [9.175, 0.218, 22.669], [1.996, 7.939, 22.923], [0.388, 1.568, 24.595], [1.85, 5.292, 22.669], [3.344, 4.427, 11.784], [9.137, 2.98, 25.076], [3.756, 6.079, 22.634], [3.886, 1.569, 24.595], [5.642, 8.232, 25.068], [0.129, 5.185, 20.702], [3.891, 0.315, 26.178], [3.893, 9.348, 24.784], [9.053, 2.734, 22.929], [7.432, 1.386, 22.515], [0.389, 4.094, 24.785], [3.812, 5.612, 14.16], [9.037, 3.619, 14.151], [8.02, 4.389, 15.274], [3.366, 9.968, 18.11], [9.566, 3.988, 17.401], [0.613, 5.303, 12.468], [7.254, 8.009, 21.077], [4.955, 5.664, 15.226], [9.022, 5.45, 16.114], [7.502, 8.047, 17.219], [4.494, 4.462, 16.473], [9.098, 8.399, 17.887], [5.228, 4.972, 18.022], [3.517, 6.722, 19.322], [4.918, 9.225, 17.818], [2.864, 0.33, 19.547], [0.452, 10.176, 21.019], [4.034, 1.168, 17.633], [6.468, 4.964, 14.627], [0.569, 10.409, 16.533], [7.376, 2.601, 20.931], [4.098, 6.528, 17.72], [6.687, 5.426, 17.634], [2.503, 2.997, 19.249], [2.238, 5.668, 19.543], [0.299, 0.843, 17.765], [2.263, 9.746, 16.819], [8.939, 6.777, 19.054], [6.005, 8.639, 16.494], [0.132, 3.14, 16.441], [7.967, 3.283, 16.55], [9.691, 9.276, 16.469], [0.307, 2.596, 21.054], [2.372, 0.066, 22.498], [0.274, 5.25, 17.964], [0.082, 6.482, 19.125], [5.215, 3.349, 18.937], [3.862, 2.065, 19.103], [2.809, 8.42, 19.126], [1.866, 3.375, 13.436], [5.95, 9.268, 21.736], [8.92, 9.482, 19.099]]}, "structure_after_r2SCAN": {"cell_angstrom": [10.5, 10.5, 32.0], "elements": "O O O Si O Si O Si O O O Si Si O Si O Si O O Si O O O Si Si O O O Si Si O Si O Si O Si O Si O Si O O Si O Si O O O O Si O O O O O O O O O O Si O Si O Si O O O O O Si O O O O O Hf O Hf Hf Hf Hf O O O O Hf O O Hf O O Hf O O Hf O O Hf O O O Hf O O O O Hf O Hf Hf O O O Hf O Hf O Hf O Hf O O Hf O O O O O O O O O O Hf Hf O Hf O Hf O O Hf O O O V V V O O V O O O V V V O O O O O V O O O O O O O O V O O O O O O V O V O O V O", "tags": "000101100101110000010110110111000110101010011011010010101100001101010001111121112211212122222212221121112121221222111212111222212112112122122112111111111111111111111111111111111111111111", "positions_angstrom": [[5.747, 2.725, 7.741], [1.735, 3.892, 5.772], [0.318, 4.396, 7.919], [6.26, 3.088, 9.188], [6.294, 5.914, 7.601], [4.894, 3.99, 11.569], [1.36, 3.912, 10.447], [0.259, 4.372, 6.292], [9.318, 0.576, 5.511], [8.318, 5.571, 12.354], [5.131, 6.697, 5.505], [9.637, 8.837, 11.18], [0.628, 4.971, 9.412], [10.459, 1.991, 12.626], [8.843, 1.992, 6.171], [10.344, 5.91, 5.888], [7.461, 5.685, 8.703], [9.013, 8.357, 6.151], [1.593, 8.544, 7.875], [6.617, 9.003, 11.115], [6.5, 4.325, 5.55], [5.604, 8.847, 9.877], [9.794, 10.086, 12.18], [5.953, 2.95, 6.152], [1.56, 7.981, 9.373], [6.569, 7.736, 12.158], [3.918, 0.04, 8.738], [9.786, 5.414, 10.241], [9.802, 5.921, 11.792], [4.213, 8.946, 9.093], [9.634, 3.344, 5.681], [9.035, 6.769, 6.353], [1.346, 0.962, 8.543], [1.825, 4.246, 12.015], [5.429, 2.54, 12.176], [6.416, 5.857, 5.972], [0.313, 8.718, 10.079], [2.049, 9.017, 6.392], [6.589, 1.722, 9.97], [10.226, 0.905, 8.574], [7.123, 6.39, 10.1], [4.352, 7.884, 7.844], [3.193, 3.701, 6.5], [1.481, 6.361, 9.332], [6.96, 6.215, 11.709], [0.735, 9.336, 5.535], [2.98, 8.421, 10.029], [5.82, 5.181, 12.114], [9.304, 1.963, 7.74], [6.504, 1.449, 11.572], [8.743, 6.346, 7.925], [9.842, 10.011, 7.847], [6.776, 9.998, 15.772], [4.4, 3.028, 5.587], [8.148, 9.033, 10.54], [3.531, 5.275, 6.981], [5.076, 3.869, 9.965], [0.86, 0.904, 15.292], [7.236, 1.981, 5.836], [2.794, 10.474, 6.5], [9.833, 9.723, 6.247], [7.792, 6.409, 5.397], [9.499, 1.114, 11.714], [8.015, 1.653, 12.104], [3.943, 6.858, 6.608], [9.775, 1.134, 10.113], [7.516, 4.09, 9.02], [9.828, 7.508, 12.05], [2.828, 7.73, 5.794], [3.059, 2.506, 7.623], [2.815, 0.906, 7.852], [6.164, 10.387, 11.856], [5.955, 0.346, 23.215], [0.699, 7.96, 21.092], [0.749, 7.992, 18.422], [5.256, 5.95, 20.052], [0.653, 5.793, 26.484], [4.887, 9.699, 21.164], [9.272, 4.074, 21.429], [0.806, 1.41, 22.746], [2.404, 8.457, 25.379], [7.652, 5.794, 26.484], [2.493, 2.807, 23.119], [4.837, 2.106, 21.04], [7.654, 7.046, 24.9], [5.925, 5.635, 22.942], [9.402, 8.457, 25.382], [5.923, 2.944, 23.229], [7.651, 4.322, 25.096], [5.9, 3.206, 25.386], [0.652, 9.572, 25.096], [9.401, 4.646, 26.911], [7.654, 0.541, 26.49], [7.65, 1.795, 24.908], [7.661, 5.329, 21.164], [0.653, 0.54, 26.49], [5.907, 9.894, 26.911], [2.403, 4.644, 26.913], [2.092, 4.207, 21.329], [4.019, 4.56, 21.789], [7.655, 9.575, 25.092], [5.924, 8.21, 23.254], [7.636, 6.71, 22.721], [7.606, 10.596, 21.4], [5.898, 1.838, 26.862], [5.629, 7.567, 15.706], [2.401, 7.086, 26.851], [0.548, 6.805, 22.773], [5.902, 7.089, 26.853], [4.151, 5.793, 26.482], [0.432, 2.646, 14.388], [4.149, 4.32, 25.093], [9.4, 9.892, 26.914], [9.404, 1.836, 26.862], [2.453, 9.236, 21.407], [9.451, 8.215, 23.19], [5.978, 4.143, 21.37], [2.4, 1.834, 26.864], [9.403, 9.495, 21.555], [5.9, 4.648, 26.908], [4.248, 1.548, 22.872], [3.803, 7.496, 21.404], [9.382, 5.626, 22.95], [2.4, 3.203, 25.388], [0.652, 7.045, 24.898], [4.153, 7.046, 24.898], [2.405, 9.891, 26.909], [9.467, 3.665, 19.204], [9.405, 7.087, 26.856], [9.466, 0.451, 22.99], [2.266, 8.18, 23.234], [0.652, 1.793, 24.906], [2.104, 5.526, 22.956], [3.403, 4.509, 11.823], [9.4, 3.205, 25.387], [4.012, 6.322, 22.941], [4.15, 1.794, 24.906], [5.905, 8.457, 25.379], [0.394, 5.41, 20.957], [4.155, 0.541, 26.489], [4.157, 9.573, 25.095], [9.304, 2.968, 23.229], [7.704, 1.602, 22.816], [0.652, 4.32, 25.096], [4.08, 5.755, 14.346], [9.23, 3.741, 14.341], [8.238, 4.501, 15.488], [3.685, 10.175, 18.35], [9.759, 4.096, 17.6], [0.672, 5.352, 12.455], [7.569, 8.221, 21.384], [5.219, 5.84, 15.419], [9.249, 5.546, 16.355], [7.797, 8.247, 17.523], [4.776, 4.751, 16.743], [9.419, 8.53, 18.213], [5.509, 5.193, 18.335], [3.798, 6.956, 19.599], [5.218, 9.484, 17.963], [3.184, 0.568, 19.834], [0.73, 10.433, 21.317], [4.28, 1.422, 17.913], [6.722, 5.113, 14.822], [0.879, 10.529, 16.763], [7.636, 2.822, 21.233], [4.418, 6.798, 18.018], [7.002, 5.569, 18.007], [2.737, 3.218, 19.548], [2.485, 5.918, 19.778], [0.604, 0.981, 17.983], [2.602, 9.921, 17.06], [9.254, 6.935, 19.291], [6.348, 8.811, 16.706], [0.284, 3.227, 16.631], [8.15, 3.392, 16.76], [10.046, 9.359, 16.756], [0.577, 2.836, 21.377], [2.704, 0.296, 22.733], [0.537, 5.379, 18.166], [0.409, 6.57, 19.339], [5.437, 3.593, 19.228], [4.076, 2.253, 19.412], [3.135, 8.687, 19.404], [1.91, 3.392, 13.406], [6.252, 9.483, 22.02], [9.254, 9.638, 19.396]]}, "notes_on_the_results": {"note": "This is one small cell. Its step scatters from cell to cell by 0.6 to 1.2 V, depending on the layer, so only the mean of many is a prediction. A state's shares are as the DFT code divides it among the atoms, and another division would give other shares. In 27 of the 111 cells in the mean, cutting 3 bonds or fewer would part the two films. The other 84 have a mean shift of −0.61 ± 0.08 V."}, "run_times": ["melt and quench of 2 cells with the learned potential PET-MAD, 64 runs (186 atoms): 2,496 to 8,073 s each on 4 vCPUs (AMD EPYC, Intel Xeon).", "r²SCAN relaxation, 127 runs (186 atoms): 136 to 1,476 s each on 16 vCPUs (AMD EPYC, Intel Xeon).", "HSE06 single point, 4 runs (186 atoms): 783 to 1,793 s each on 16 vCPUs (AMD EPYC, Intel Xeon)."]}